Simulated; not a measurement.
{"material": "amorphous HfSrO₃ on InGaP₂", "family": "amorphous insulators on silicon, germanium and other cubic channels", "design": {"channel": "InGaP2", "host": "Hf", "guest": "Sr", "share": 0.5, "nitrogen": 0}, "what": "one periodic stack of amorphous HfSrO₃ and InGaP₂(001), with two interfaces", "formula": "Ga24Hf25In24Sr25O87P40", "method": "A stack is periodic, with two abrupt interfaces on InGaP₂(001), and has no native oxide, interlayer, hydrogen or fixed charge. Both of the channel's faces end in Ga and In. The insulator has just enough extra anions to take the electrons of the faces' cut bonds. The channel is an unstrained, ordered cell of eight atoms, and not a random alloy. The insulator was melted and quenched between the faces by the learned potential PET-MAD, with every mass set to 25 u, under restraints that keep the channel whole, its back bonds free of anions, the anions apart and the film unpolarised. Then r²SCAN relaxed it for up to about eight steps at one k-point, with the channel's inner planes held, and lined up the two sides by the potentials at their atoms. The insulator's edges are medians over 6 cells of the glass alone, which PET-MAD quenched and r²SCAN relaxed. They are from PBE0 with 1/ε∞ of exact exchange, in one snapshot of PET-MAD's zero-point and 300 K vibrations. The channel's edges are HSE06's at r²SCAN's lattice, with the valence edge raised as spin–orbit coupling raises r²SCAN's. The code is our DFT code, but for the channel's lattice and spin–orbit shift and the glass's ε∞, which are VASP's.", "check_against_measurements": {"summary": "This method failed its check, against internal photoemission from one group on 12 channels and photoemission from seven groups on silicon. Between channels, a change in the insulator's conduction edge over the channel's valence edge was 0.68 eV off (root mean square), where 0.5 was allowed and predicting no change gives 0.70. A change of insulator was 0.69 eV off for electrons, against 0.64, and 0.87 for holes, against 0.92. Without silica, both were about twice as far off as predicting no change. Against internal photoemission, the conduction edges of insulators other than silica lay 0.5 eV too low on silicon, on average, and 0.5 eV too high on germanium. Barriers for holes were 0.7 eV too high on average, and Al₂O₃'s and HfO₂'s on silicon 0.9 to 2.3 eV too high. Nine of the alloy channels weren't compared, SiGe among them. The channel's gap, which the barrier for electrons subtracts, is unchecked, as are the density, the permittivity and the bonds.", "properties": {}}, "caveats": ["The potential feels no long-range field, and it sets where the ions near the interface end up, and so the interface's dipole. Melting eight pairs again in r²SCAN moved their mean barriers by up to 0.7 eV, and the standard errors leave that out.", "A stack has a gap if r²SCAN gives it over 0.3 eV at its one k-point. The others are averaged in, and the mean is unsound if they are the majority.", "By our own rule, a cell is partly crystallised if its cations' strongest Bragg peak is over half a perfect crystal's. Glassy ones have 0.15 to 0.4 of it, and some lie between.", "The hybrid's gaps of these glasses can miss those of real films by about 2 eV either way. Silica's is 9.9 eV against a measured 8.9 (Afanas'ev and Stesmans, 2000)."], "this_stack": {"electron_barrier_ev": 1.38, "hole_barrier_ev": 2.518, "r2scan_gap_at_one_k_point_ev": 1.995}, "mean_of_all_stacks": {"electron_barrier_ev": 1.654, "hole_barrier_ev": 2.245, "percent_with_a_gap": 100.0}, "partly_crystallised": false, "strongest_bragg_peak_of_the_cations": 0.27, "mean_atom_of_the_channel_faces": {"bonds_to_insulator_anions": 2.25, "bonds_to_insulator_cations": 0.125, "bonds_along_the_face": 0.0, "share_with_under_four_bonds": 0.0}, "largest_force_left_ev_angstrom": 0.082, "quench_ps": 13.8, "structure_from_learned_potential": {"lattice_angstrom": [[11.355, 0.0, 0.0], [0.0, 11.355, 0.0], [0.0, 0.0, 33.476]], "sites_fractional": [["Ga", 0.0005, 0.9533, 0.4248], ["In", 0.2758, 0.2886, 0.4227], ["Ga", 0.017, 0.5063, 0.4194], ["In", 0.2802, 0.7384, 0.4315], ["Ga", 0.4707, 0.9785, 0.4269], ["In", 0.7852, 0.2924, 0.433], ["Ga", 0.529, 0.5085, 0.4232], ["In", 0.7439, 0.7592, 0.4231], ["P", 0.1198, 0.3734, 0.3783], ["P", 0.3864, 0.1312, 0.3849], ["P", 0.1294, 0.8539, 0.3834], ["P", 0.4023, 0.6267, 0.3816], ["P", 0.6307, 0.3711, 0.3826], ["P", 0.9016, 0.1312, 0.3893], ["P", 0.6051, 0.8796, 0.3818], ["P", 0.8887, 0.633, 0.3826], ["Ga", 0.0008, 0.2458, 0.3395], ["In", 0.2488, 0.0015, 0.3415], ["Ga", 0.0023, 0.7503, 0.3388], ["In", 0.2572, 0.5074, 0.3394], ["Ga", 0.5054, 0.2516, 0.3401], ["In", 0.7555, 0.0092, 0.3434], ["Ga", 0.5032, 0.7535, 0.338], ["In", 0.7549, 0.5046, 0.3395], ["P", 0.1144, 0.125, 0.2968], ["P", 0.3856, 0.375, 0.2968], ["P", 0.1144, 0.625, 0.2968], ["P", 0.3856, 0.875, 0.2968], ["P", 0.6144, 0.125, 0.2968], ["P", 0.8856, 0.375, 0.2968], ["P", 0.6144, 0.625, 0.2968], ["P", 0.8856, 0.875, 0.2968], ["Ga", 0.0, 0.0, 0.2544], ["In", 0.25, 0.25, 0.2544], ["Ga", 0.0, 0.5, 0.2544], ["In", 0.25, 0.75, 0.2544], ["Ga", 0.5, 0.0, 0.2544], ["In", 0.75, 0.25, 0.2544], ["Ga", 0.5, 0.5, 0.2544], ["In", 0.75, 0.75, 0.2544], ["P", 0.1144, 0.375, 0.212], ["P", 0.3856, 0.125, 0.212], ["P", 0.1144, 0.875, 0.212], ["P", 0.3856, 0.625, 0.212], ["P", 0.6144, 0.375, 0.212], ["P", 0.8856, 0.125, 0.212], ["P", 0.6144, 0.875, 0.212], ["P", 0.8856, 0.625, 0.212], ["Ga", 0.0, 0.25, 0.1696], ["In", 0.25, 0.0, 0.1696], ["Ga", 0.0, 0.75, 0.1696], ["In", 0.25, 0.5, 0.1696], ["Ga", 0.5, 0.25, 0.1696], ["In", 0.75, 0.0, 0.1696], ["Ga", 0.5, 0.75, 0.1696], ["In", 0.75, 0.5, 0.1696], ["P", 0.1144, 0.125, 0.1272], ["P", 0.3856, 0.375, 0.1272], ["P", 0.1144, 0.625, 0.1272], ["P", 0.3856, 0.875, 0.1272], ["P", 0.6144, 0.125, 0.1272], ["P", 0.8856, 0.375, 0.1272], ["P", 0.6144, 0.625, 0.1272], ["P", 0.8856, 0.875, 0.1272], ["Ga", 0.9992, 0.9973, 0.0831], ["In", 0.2527, 0.2446, 0.0842], ["Ga", 0.9941, 0.5004, 0.0846], ["In", 0.2464, 0.7538, 0.0836], ["Ga", 0.4972, 0.0029, 0.0845], ["In", 0.747, 0.257, 0.0849], ["Ga", 0.4968, 0.5042, 0.0864], ["In", 0.7518, 0.7516, 0.0824], ["P", 0.1148, 0.376, 0.0449], ["P", 0.3826, 0.1188, 0.0392], ["P", 0.1136, 0.873, 0.0375], ["P", 0.387, 0.6271, 0.0432], ["P", 0.607, 0.3845, 0.0429], ["P", 0.8734, 0.1233, 0.0426], ["P", 0.6123, 0.8844, 0.0405], ["P", 0.8707, 0.6096, 0.0387], ["Ga", 0.0136, 0.2336, 0.008], ["In", 0.2623, 0.9835, 0.991], ["Ga", 0.0175, 0.7119, 0.0033], ["In", 0.2595, 0.4901, 0.0032], ["Ga", 0.4851, 0.2676, 0.0022], ["In", 0.7008, 0.046, 0.998], ["Ga", 0.4902, 0.7611, 0.0006], ["In", 0.6921, 0.5272, 0.9929], ["O", 0.3202, 0.2474, 0.6231], ["O", 0.4924, 0.023, 0.608], ["Hf", 0.2844, 0.286, 0.8345], ["O", 0.1975, 0.4285, 0.808], ["Sr", 0.5471, 0.92, 0.7327], ["Hf", 0.6233, 0.6658, 0.6617], ["O", 0.3176, 0.777, 0.5742], ["O", 0.0768, 0.7256, 0.8027], ["O", 0.6368, 0.6083, 0.451], ["O", 0.0549, 0.9438, 0.4785], ["Hf", 0.4064, 0.6438, 0.5533], ["Hf", 0.1281, 0.3494, 0.7548], ["Hf", 0.0873, 0.9497, 0.6643], ["O", 0.7334, 0.5285, 0.7959], ["O", 0.1529, 0.2717, 0.879], ["Sr", 0.4809, 0.4101, 0.6141], ["O", 0.6033, 0.3204, 0.7402], ["Sr", 0.4783, 0.483, 0.912], ["Sr", 0.2175, 0.871, 0.5212], ["Hf", 0.9247, 0.0579, 0.5884], ["O", 0.5126, 0.0986, 0.7905], ["Sr", 0.7772, 0.2475, 0.9249], ["O", 0.7683, 0.1882, 0.853], ["Hf", 0.3613, 0.1599, 0.7538], ["Hf", 0.1603, 0.2367, 0.6599], ["Hf", 0.6292, 0.6684, 0.8078], ["O", 0.0158, 0.0704, 0.9016], ["Sr", 0.3441, 0.7613, 0.6442], ["O", 0.2806, 0.2734, 0.7109], ["O", 0.0553, 0.2995, 0.7017], ["O", 0.7098, 0.6965, 0.7114], ["O", 0.805, 0.166, 0.4867], ["Sr", 0.4486, 0.7837, 0.9022], ["Hf", 0.4065, 0.1139, 0.6473], ["O", 0.155, 0.5679, 0.4435], ["O", 0.3135, 0.6672, 0.4949], ["O", 0.2952, 0.8579, 0.8464], ["O", 0.4819, 0.6006, 0.7836], ["Hf", 0.754, 0.3087, 0.5279], ["O", 0.1045, 0.3529, 0.6232], ["O", 0.0291, 0.7836, 0.5485], ["O", 0.3223, 0.6128, 0.891], ["O", 0.4686, 0.1116, 0.7043], ["Sr", 0.9063, 0.3927, 0.6236], ["O", 0.9711, 0.3188, 0.7778], ["O", 0.997, 0.6254, 0.6478], ["Sr", 0.802, 0.8854, 0.6784], ["Sr", 0.6019, 0.2961, 0.813], ["Hf", 0.1223, 0.6187, 0.6885], ["O", 0.8086, 0.0317, 0.9493], ["O", 0.979, 0.2771, 0.9544], ["O", 0.0662, 0.1133, 0.5602], ["O", 0.3316, 0.9819, 0.7645], ["Sr", 0.4791, 0.2538, 0.4959], ["Hf", 0.7099, 0.0122, 0.4919], ["O", 0.7079, 0.4571, 0.9363], ["Hf", 0.9566, 0.7926, 0.8401], ["O", 0.2799, 0.5729, 0.6754], ["Sr", 0.4267, 0.4632, 0.729], ["O", 0.8341, 0.8648, 0.8852], ["O", 0.5562, 0.6964, 0.5323], ["O", 0.803, 0.7793, 0.8113], ["Hf", 0.7047, 0.6474, 0.5071], ["O", 0.753, 0.0077, 0.6172], ["O", 0.3028, 0.0971, 0.8464], ["O", 0.5166, 0.9777, 0.873], ["O", 0.6012, 0.2829, 0.5601], ["O", 0.2386, 0.2939, 0.4841], ["Sr", 0.018, 0.1643, 0.4929], ["O", 0.8596, 0.8994, 0.4446], ["O", 0.2423, 0.0428, 0.9257], ["O", 0.4896, 0.6276, 0.6079], ["O", 0.4033, 0.4271, 0.4499], ["O", 0.1232, 0.4878, 0.5222], ["O", 0.6592, 0.3329, 0.4778], ["O", 0.9357, 0.774, 0.9596], ["O", 0.3617, 0.4703, 0.5426], ["O", 0.9337, 0.3343, 0.5321], ["Hf", 0.4265, 0.9688, 0.8205], ["O", 0.7105, 0.8302, 0.4883], ["O", 0.137, 0.138, 0.988], ["Sr", 0.6241, 0.8458, 0.5824], ["O", 0.391, 0.8564, 0.9701], ["O", 0.886, 0.6571, 0.4863], ["O", 0.9256, 0.416, 0.455], ["O", 0.4282, 0.3154, 0.8686], ["O", 0.5964, 0.6518, 0.8653], ["O", 0.1939, 0.1977, 0.7824], ["O", 0.5321, 0.8133, 0.6686], ["Hf", 0.1773, 0.9706, 0.8692], ["Sr", 0.2917, 0.6304, 0.8201], ["Sr", 0.1374, 0.8949, 0.7642], ["O", 0.3551, 0.8969, 0.4536], ["Sr", 0.9122, 0.1649, 0.7202], ["O", 0.8001, 0.7471, 0.5516], ["O", 0.0761, 0.8422, 0.8941], ["O", 0.9744, 0.8908, 0.6225], ["Sr", 0.4379, 0.1351, 0.9105], ["O", 0.0476, 0.9709, 0.8266], ["O", 0.9952, 0.9661, 0.7123], ["Hf", 0.9509, 0.5039, 0.5162], ["O", 0.8616, 0.982, 0.5353], ["O", 0.1318, 0.6124, 0.9813], ["O", 0.7174, 0.0607, 0.7154], ["O", 0.0865, 0.5259, 0.7375], ["Sr", 0.9763, 0.1842, 0.8345], ["O", 0.7617, 0.7192, 0.6281], ["O", 0.2442, 0.041, 0.6613], ["Hf", 0.6428, 0.1294, 0.5938], ["Hf", 0.2628, 0.4965, 0.4876], ["Hf", 0.9243, 0.7119, 0.596], ["Sr", 0.1227, 0.6374, 0.9118], ["Sr", 0.7068, 0.9772, 0.8403], ["O", 0.6244, 0.0415, 0.5413], ["O", 0.5474, 0.8453, 0.8017], ["O", 0.5644, 0.2208, 0.6418], ["Sr", 0.1799, 0.3115, 0.5609], ["O", 0.5827, 0.6668, 0.9663], ["O", 0.9398, 0.5526, 0.574], ["O", 0.0221, 0.1156, 0.6454], ["O", 0.3839, 0.3673, 0.9721], ["O", 0.7567, 0.4893, 0.5289], ["Hf", 0.6416, 0.2101, 0.6978], ["O", 0.8121, 0.2026, 0.5819], ["O", 0.5781, 0.5008, 0.6759], ["Sr", 0.953, 0.537, 0.802], ["O", 0.5905, 0.1777, 0.969], ["O", 0.3976, 0.3044, 0.7859], ["O", 0.1598, 0.7957, 0.689], ["O", 0.5683, 0.0624, 0.461], ["Hf", 0.9297, 0.9219, 0.9278], ["Sr", 0.7696, 0.6517, 0.9079], ["Hf", 0.9137, 0.8314, 0.5067], ["O", 0.7859, 0.2982, 0.6826], ["Sr", 0.7438, 0.4798, 0.7257], ["Hf", 0.1128, 0.1857, 0.9295], ["O", 0.9477, 0.6356, 0.8676]]}, "structure_after_r2scan": {"lattice_angstrom": [[11.355, 0.0, 0.0], [0.0, 11.355, 0.0], [0.0, 0.0, 33.476]], "sites_fractional": [["Ga", 0.9935, 0.9511, 0.4248], ["In", 0.2738, 0.2876, 0.422], ["Ga", 0.0139, 0.5061, 0.4193], ["In", 0.2743, 0.7346, 0.431], ["Ga", 0.4667, 0.975, 0.4264], ["In", 0.7825, 0.2894, 0.4327], ["Ga", 0.5262, 0.5049, 0.4225], ["In", 0.7398, 0.7572, 0.4241], ["P", 0.1172, 0.373, 0.378], ["P", 0.3847, 0.13, 0.3844], ["P", 0.1247, 0.8518, 0.3835], ["P", 0.4008, 0.6262, 0.3815], ["P", 0.6284, 0.368, 0.382], ["P", 0.9, 0.1308, 0.3891], ["P", 0.6029, 0.8769, 0.3817], ["P", 0.8862, 0.6341, 0.3828], ["Ga", 0.9996, 0.2449, 0.3393], ["In", 0.2466, 0.9994, 0.3418], ["Ga", 0.0004, 0.7489, 0.3385], ["In", 0.2562, 0.5064, 0.3396], ["Ga", 0.5039, 0.2502, 0.3398], ["In", 0.7539, 0.0074, 0.3438], ["Ga", 0.502, 0.7519, 0.3378], ["In", 0.7536, 0.5035, 0.3398], ["P", 0.1144, 0.125, 0.2968], ["P", 0.3856, 0.375, 0.2968], ["P", 0.1144, 0.625, 0.2968], ["P", 0.3856, 0.875, 0.2968], ["P", 0.6144, 0.125, 0.2968], ["P", 0.8856, 0.375, 0.2968], ["P", 0.6144, 0.625, 0.2968], ["P", 0.8856, 0.875, 0.2968], ["Ga", 0.0, 0.0, 0.2544], ["In", 0.25, 0.25, 0.2544], ["Ga", 0.0, 0.5, 0.2544], ["In", 0.25, 0.75, 0.2544], ["Ga", 0.5, 0.0, 0.2544], ["In", 0.75, 0.25, 0.2544], ["Ga", 0.5, 0.5, 0.2544], ["In", 0.75, 0.75, 0.2544], ["P", 0.1144, 0.375, 0.212], ["P", 0.3856, 0.125, 0.212], ["P", 0.1144, 0.875, 0.212], ["P", 0.3856, 0.625, 0.212], ["P", 0.6144, 0.375, 0.212], ["P", 0.8856, 0.125, 0.212], ["P", 0.6144, 0.875, 0.212], ["P", 0.8856, 0.625, 0.212], ["Ga", 0.0, 0.25, 0.1696], ["In", 0.25, 0.0, 0.1696], ["Ga", 0.0, 0.75, 0.1696], ["In", 0.25, 0.5, 0.1696], ["Ga", 0.5, 0.25, 0.1696], ["In", 0.75, 0.0, 0.1696], ["Ga", 0.5, 0.75, 0.1696], ["In", 0.75, 0.5, 0.1696], ["P", 0.1144, 0.125, 0.1272], ["P", 0.3856, 0.375, 0.1272], ["P", 0.1144, 0.625, 0.1272], ["P", 0.3856, 0.875, 0.1272], ["P", 0.6144, 0.125, 0.1272], ["P", 0.8856, 0.375, 0.1272], ["P", 0.6144, 0.625, 0.1272], ["P", 0.8856, 0.875, 0.1272], ["Ga", 0.9987, 0.997, 0.0831], ["In", 0.252, 0.2447, 0.0839], ["Ga", 0.9936, 0.5006, 0.0845], ["In", 0.2466, 0.7534, 0.0836], ["Ga", 0.4975, 0.0025, 0.0843], ["In", 0.7478, 0.2555, 0.0849], ["Ga", 0.4971, 0.5037, 0.0862], ["In", 0.7522, 0.7507, 0.0823], ["P", 0.1128, 0.3752, 0.0445], ["P", 0.3814, 0.1173, 0.0391], ["P", 0.1123, 0.8717, 0.0375], ["P", 0.387, 0.6262, 0.0431], ["P", 0.607, 0.3828, 0.0429], ["P", 0.8727, 0.121, 0.0422], ["P", 0.6122, 0.883, 0.0405], ["P", 0.8693, 0.6079, 0.0383], ["Ga", 0.0129, 0.2316, 0.0075], ["In", 0.2603, 0.9814, 0.9908], ["Ga", 0.017, 0.7103, 0.003], ["In", 0.2589, 0.4888, 0.0031], ["Ga", 0.4838, 0.2663, 0.002], ["In", 0.6989, 0.0448, 0.9977], ["Ga", 0.4899, 0.7605, 0.0003], ["In", 0.6895, 0.5262, 0.9924], ["O", 0.314, 0.2414, 0.6226], ["O", 0.4845, 0.0188, 0.6057], ["Hf", 0.2768, 0.2793, 0.8341], ["O", 0.1866, 0.4204, 0.8083], ["Sr", 0.5394, 0.912, 0.7312], ["Hf", 0.6141, 0.6608, 0.6605], ["O", 0.315, 0.7725, 0.5731], ["O", 0.0702, 0.7189, 0.8018], ["O", 0.6332, 0.6034, 0.4505], ["O", 0.0513, 0.9331, 0.4778], ["Hf", 0.4017, 0.638, 0.5526], ["Hf", 0.1228, 0.3408, 0.7536], ["Hf", 0.0806, 0.9433, 0.6636], ["O", 0.7293, 0.5255, 0.7951], ["O", 0.148, 0.2673, 0.8795], ["Sr", 0.474, 0.4041, 0.6137], ["O", 0.5937, 0.3147, 0.7393], ["Sr", 0.4736, 0.4772, 0.9115], ["Sr", 0.2161, 0.8659, 0.5203], ["Hf", 0.9192, 0.051, 0.5884], ["O", 0.5042, 0.0956, 0.7905], ["Sr", 0.7715, 0.2447, 0.9244], ["O", 0.7621, 0.1824, 0.8523], ["Hf", 0.3555, 0.1542, 0.7535], ["Hf", 0.1533, 0.2298, 0.659], ["Hf", 0.6249, 0.6653, 0.8066], ["O", 0.0124, 0.0637, 0.9008], ["Sr", 0.3363, 0.7571, 0.6428], ["O", 0.2713, 0.2684, 0.7109], ["O", 0.0475, 0.2936, 0.7004], ["O", 0.6948, 0.6944, 0.7113], ["O", 0.7999, 0.1605, 0.4861], ["Sr", 0.4427, 0.7785, 0.9021], ["Hf", 0.4003, 0.1069, 0.6459], ["O", 0.152, 0.5685, 0.4431], ["O", 0.3106, 0.6625, 0.4947], ["O", 0.2892, 0.8522, 0.8455], ["O", 0.4774, 0.5972, 0.7823], ["Hf", 0.7495, 0.3023, 0.5271], ["O", 0.0981, 0.3462, 0.6226], ["O", 0.0262, 0.7756, 0.5485], ["O", 0.3174, 0.6071, 0.8904], ["O", 0.4603, 0.106, 0.7034], ["Sr", 0.8999, 0.3854, 0.6243], ["O", 0.9646, 0.3099, 0.7763], ["O", 0.9905, 0.6183, 0.6476], ["Sr", 0.7949, 0.8785, 0.6781], ["Sr", 0.593, 0.2916, 0.8123], ["Hf", 0.1173, 0.6117, 0.6878], ["O", 0.8038, 0.0271, 0.9483], ["O", 0.9737, 0.2706, 0.9539], ["O", 0.0623, 0.1058, 0.5605], ["O", 0.3266, 0.9752, 0.7637], ["Sr", 0.4746, 0.2497, 0.4948], ["Hf", 0.7081, 0.005, 0.4903], ["O", 0.7023, 0.454, 0.936], ["Hf", 0.9507, 0.7865, 0.8393], ["O", 0.2744, 0.5674, 0.6738], ["Sr", 0.4191, 0.4583, 0.7284], ["O", 0.8283, 0.859, 0.8845], ["O", 0.5532, 0.6875, 0.5325], ["O", 0.7962, 0.775, 0.8106], ["Hf", 0.7006, 0.6408, 0.5066], ["O", 0.7475, 0.0017, 0.617], ["O", 0.2956, 0.0914, 0.8459], ["O", 0.51, 0.972, 0.8723], ["O", 0.5958, 0.276, 0.5592], ["O", 0.2369, 0.2898, 0.4836], ["Sr", 0.0126, 0.1547, 0.4935], ["O", 0.8497, 0.9062, 0.4454], ["O", 0.2369, 0.0359, 0.9252], ["O", 0.4829, 0.6226, 0.6076], ["O", 0.3995, 0.424, 0.449], ["O", 0.1179, 0.4808, 0.5208], ["O", 0.6551, 0.3289, 0.477], ["O", 0.9336, 0.7715, 0.9595], ["O", 0.3557, 0.4653, 0.5419], ["O", 0.9296, 0.3271, 0.5307], ["Hf", 0.4203, 0.9628, 0.8198], ["O", 0.705, 0.8215, 0.4874], ["O", 0.138, 0.1386, 0.9879], ["Sr", 0.6179, 0.84, 0.5819], ["O", 0.3904, 0.8551, 0.97], ["O", 0.8825, 0.6523, 0.4855], ["O", 0.9216, 0.4154, 0.4543], ["O", 0.4214, 0.3094, 0.868], ["O", 0.5914, 0.65, 0.864], ["O", 0.1878, 0.1896, 0.7822], ["O", 0.5253, 0.8111, 0.6657], ["Hf", 0.1712, 0.9647, 0.8686], ["Sr", 0.2864, 0.623, 0.8194], ["Sr", 0.1314, 0.8893, 0.7633], ["O", 0.3498, 0.8937, 0.4527], ["Sr", 0.9046, 0.1587, 0.7197], ["O", 0.7958, 0.7409, 0.5515], ["O", 0.0703, 0.8356, 0.8931], ["O", 0.9678, 0.8831, 0.622], ["Sr", 0.4329, 0.1296, 0.9102], ["O", 0.0406, 0.9635, 0.8259], ["O", 0.9888, 0.96, 0.7116], ["Hf", 0.9458, 0.497, 0.5156], ["O", 0.8593, 0.9755, 0.535], ["O", 0.1317, 0.6116, 0.981], ["O", 0.7093, 0.0548, 0.7148], ["O", 0.0875, 0.5184, 0.7369], ["Sr", 0.9696, 0.178, 0.8337], ["O", 0.7553, 0.7102, 0.628], ["O", 0.2376, 0.0347, 0.6605], ["Hf", 0.6376, 0.1226, 0.5926], ["Hf", 0.2586, 0.4918, 0.487], ["Hf", 0.9185, 0.7037, 0.5956], ["Sr", 0.1167, 0.6318, 0.9112], ["Sr", 0.7001, 0.9718, 0.8397], ["O", 0.6242, 0.032, 0.5407], ["O", 0.5429, 0.8418, 0.8006], ["O", 0.5582, 0.2132, 0.641], ["Sr", 0.1762, 0.3073, 0.5604], ["O", 0.581, 0.6654, 0.9659], ["O", 0.9344, 0.5447, 0.5737], ["O", 0.0147, 0.1084, 0.6446], ["O", 0.3831, 0.3673, 0.9724], ["O", 0.7527, 0.4823, 0.528], ["Hf", 0.6332, 0.2035, 0.6972], ["O", 0.8076, 0.1963, 0.5813], ["O", 0.5708, 0.4954, 0.6748], ["Sr", 0.9511, 0.5277, 0.8018], ["O", 0.5871, 0.1758, 0.9684], ["O", 0.3887, 0.3012, 0.7853], ["O", 0.1524, 0.7888, 0.6882], ["O", 0.5648, 0.0568, 0.4609], ["Hf", 0.9243, 0.9169, 0.9269], ["Sr", 0.763, 0.6474, 0.9067], ["Hf", 0.912, 0.8247, 0.5071], ["O", 0.7774, 0.2919, 0.6824], ["Sr", 0.7339, 0.4747, 0.7252], ["Hf", 0.1077, 0.1798, 0.9292], ["O", 0.9419, 0.6291, 0.8667]]}, "definitions": "The barrier for holes is the channel's valence edge less the insulator's, and that for electrons is the insulator's conduction edge less the channel's. By our own rule, the glass's valence edge passes over one filled level for every 20 anions, which in oxides usually puts it 0.2 to 0.7 eV under the highest, and with nitrogen can put it further. Its conduction edge passes over up to as many empty levels that are spread over fewer than ten atoms.", "run_times": ["r²SCAN and HSE06 on the channel's crystal in our DFT code (8 atoms): 85 s on 16 vCPUs (Intel Xeon).", "melt, quench and vibrations of the glass with PET-MAD, 6 runs (100 atoms): 870 to 2,480 s each on 4 vCPUs (AMD EPYC, Intel Xeon).", "r²SCAN relaxation of the glass in our DFT code, 6 runs (100 atoms): 321 to 1,198 s each on 16 vCPUs (AMD EPYC, Intel Xeon).", "levels of the glass in our DFT code, once with HSE06 and twice with dielectric-dependent PBE0, 6 runs (100 atoms): 383 to 1,085 s each on 16 vCPUs (AMD EPYC, Intel Xeon).", "melt and quench of the insulator on the channel with PET-MAD, 10 runs (225 atoms): 670 to 1,785 s each on 16 vCPUs (AMD EPYC, Intel Xeon).", "r²SCAN relaxation of the stack in our DFT code, 10 runs (225 atoms): 335 to 938 s each on 16 vCPUs (AMD EPYC, Intel Xeon)."]}